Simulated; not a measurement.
{"formula": "Na2BaCaBr6", "space_group": "R3", "property": "band gap", "method": {"name": "HSE06, without phonons or spin–orbit coupling, but for the values that name the coupling", "program": "dft"}, "notes": ["The change that spin–orbit coupling makes to the gap is from HSE06 made self-consistent with it."], "structure": {"cell": {"a": 7.503, "c": 20.13}, "sites": [["Na", "3a", 0, 0, 0], ["Na", "3a", 0, 0, 0.4902], ["Ba", "3a", 0, 0, 0.2006], ["Ca", "3a", 0, 0, 0.6878], ["Br", "9b", 0.0158, 0.3478, 0.7558], ["Br", "9b", 0.0199, 0.6196, 0.2588]], "relaxed_in": "r²SCAN+rVV10", "starting_structure": "a calculated one from the Alexandria database"}, "values": {"band_gap_eV": 5.73, "gap_type": "direct", "valence_top_at": "Γ", "conduction_bottom_at": "Γ", "least_direct_gap_eV": 5.73, "band_gap_with_spin_orbit_eV": 5.58, "least_direct_gap_with_spin_orbit_eV": 5.58}, "ground_state": {"method": "r²SCAN+rVV10", "program": "dft", "energy_above_hull_meV_per_atom": 52, "band_gap_eV": 5.13, "magnetic_order": "none"}, "notes_on_the_results": {"on_the_method": {"known_error": "In our tests on ten ionic halides to which it gave 4 to 6 eV, HSE06 was 1.1 to 2.6 eV narrower than the measured band gap."}}, "run_times": {"this_property": ["HSE06 single point with band energies (10 atoms, 16 k-points, bands at 2 k-points): 17 s on 16 vCPUs (Intel Xeon).", "r²SCAN+SOC single point with band energies (10 atoms, 25 k-points, with a search for the band edges over many further k-points): 15 s on 16 vCPUs (Intel Xeon).", "HSE06+SOC single point (10 atoms, 16 k-points): 25 s on 16 vCPUs (AMD EPYC).", "r²SCAN single point, 2 runs (10 atoms): 8 s (3×3×3 k-mesh) and 16 s (5×5×5 k-mesh) on 4 vCPUs (Intel Xeon).", "r²SCAN single point with band energies, 2 runs (10 atoms, 3×3×3 k-mesh): 8 s (bands at 3 k-points) and 25 s (bands at 50 k-points) on 4 vCPUs (Intel Xeon).", "Together these used 19 vCPU-minutes."]}}